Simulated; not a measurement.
{"formula": "SrIn3", "space_group": "Cmcm", "property": "plasma frequency and Fermi velocity", "method": {"name": "r²SCAN", "program": "The DFT code and BoltzTraP2 26.3.1", "known_error": "In our tests on 28 metals, its plasma frequencies missed the measured ones by 13% in the median and were mostly too high, most of all in the magnets Fe and FeSn, at 1.7 and 2.6 times the measured."}, "notes": ["BoltzTraP2 interpolated the bands from 7744 irreducible k-points. The sums over the Fermi surface are at 300 K, without spin–orbit coupling. The plasma frequency is Drude's, unscreened. All electrons are taken to have one mean free path λ, which isn't calculated. Correlations that make electrons heavier are left out."], "caution": "The crystal's structure or ground state is in some doubt; see the notes after the results.", "structure": {"cell": {"a": 4.871, "b": 12.247, "c": 7.764}, "sites": [["Sr", "4c", 0, 0.0828, 0.25], ["In", "4c", 0, 0.7942, 0.25], ["In", "8f", 0, 0.3792, 0.0507]], "relaxed_in": "r²SCAN", "starting_structure": "a calculated one from the Alexandria database"}, "values": {"plasma_frequency_eV": 4.16, "rms_fermi_velocity_1e5_m_per_s": 7.28, "resistivity_times_mean_free_path_1e-16_ohm_m2": 22.3, "lowest_plasma_frequency_eV": 3.67, "highest_plasma_frequency_eV": 4.39, "resistivity_times_mean_free_path_along_best_axis_1e-16_ohm_m2": 20.3, "resistivity_times_mean_free_path_along_worst_axis_1e-16_ohm_m2": 26.9}, "ground_state": {"method": "r²SCAN", "program": "dft", "energy_above_hull_meV_per_atom": 47, "magnetic_order": "none"}, "notes_on_the_results": {"notes": ["The plasma frequency is 4.39 eV along b, 4.38 along c and 3.67 along a, with a root mean square of 4.16. On their own k-mesh, these sums have 0.36 states per eV and atom at the Fermi level.", "The resistivity times λ is 20.3 × 10⁻¹⁶ Ω m² along c, 20.9 along b and 26.9 along a, with a harmonic mean of 22.3.", "The remaining notes are on the crystal's structure and ground state.", "Another structure of this formula, one from Alexandria in space group Cmcm too but with its atoms arranged differently, lies 8 meV per atom below the crystal."]}, "run_times": {"this_property": ["r²SCAN single point with band energies (8 atoms, 192 k-points, bands at 70 k-points): 40 s on 4 vCPUs (Intel Xeon).", "r²SCAN single point with band energies, 12 runs (8 atoms, 192 k-points): from 8 s (bands at 320 k-points) to 62 s (bands at 2,581 k-points) on 16 vCPUs, summing to 5.1 min.", "BoltzTraP2, band interpolation and Boltzmann transport, 5 runs (8 atoms, 7 bands): from 6 s (70 irreducible k-points) to 51 s (2,792 irreducible k-points) on 4 vCPUs (AMD EPYC), summing to 86 s.", "BoltzTraP2, band interpolation and Boltzmann transport (8 atoms, 7 bands, 7,744 irreducible k-points): 2.6 min on 32 vCPUs (AMD EPYC).", "Together these used 2.9 vCPU-hours."]}}